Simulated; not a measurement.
{"formula": "CdSe2", "space_group": "Pa-3", "property": "effective masses", "method": {"name": "r²SCAN+rVV10 without spin–orbit coupling or phonons, as the bare bands' conductivity masses, averaged over each edge's carriers at 300 K", "program": "The DFT code and BoltzTraP2 26.3.1", "known_error": "In our tests against HSE06 with spin–orbit coupling, r²SCAN's mean masses were 8% off for the electrons of 12 semiconductors and 13% off for the holes of nine, which were mostly too light."}, "notes": ["The distance to the next band is the least at one k-point, among the states within 0.1 eV of the edge.", "Spin–orbit coupling splits a degenerate valence top, and in our tests on nine cubic crystals made the holes' density-of-states mass 1.8 times lighter.", "Coordinates of k are in the reciprocal axes of the conventional cell."], "caution": "The crystal's structure or ground state is in some doubt; see the notes after the results.", "values": {"electron_mass_mₑ": 0.55, "electron_density_of_states_mass_mₑ": 2.0, "effective_density_of_conduction_states_at_300_K_per_cm3": 7e+19, "conduction_bottom_at": "near k = (0.18, 0.18, 0.18)", "distance_to_the_next_conduction_band_eV": 0.51, "hole_mass_mₑ": 0.48, "hole_density_of_states_mass_mₑ": 1.4, "effective_density_of_valence_states_at_300_K_per_cm3": 4.1e+19, "valence_top_at": "Γ", "distance_to_the_next_valence_band_eV": 0.0}, "structure": {"cell": {"a": 6.639}, "sites": [["Cd", "4a", 0, 0, 0], ["Se", "8c", 0.397, 0.397, 0.397]], "relaxed_in": "r²SCAN+rVV10", "starting_structure": "a calculated one from the Materials Project"}, "ground_state": {"method": "r²SCAN+rVV10", "program": "dft", "energy_above_hull_meV_per_atom": 18, "magnetic_order": "none"}, "notes_on_the_results": {"notes": ["Two bands meet at the valence top.", "The remaining notes are on the crystal's structure and ground state.", "At its size, the gap in r²SCAN+rVV10 is typically 20 to 40% too narrow, by our tests, and can be under half the real one."]}, "run_times": {"this_property": ["r²SCAN+rVV10 single point with band energies, 2 runs (12 atoms, 32 k-points): 7 s (bands at 1 k-point) and 14 s (bands at 22 k-points) on 4 vCPUs (AMD EPYC).", "r²SCAN+rVV10 single point with band energies, 5 runs (12 atoms, 32 k-points): from 12 s (bands at 145 k-points) to 22 s (bands at 320 k-points) on 16 vCPUs (AMD EPYC), summing to 85 s.", "BoltzTraP2, band interpolation and Boltzmann transport (12 atoms, 4 bands, 516 irreducible k-points): 14 s on 4 vCPUs (AMD EPYC).", "Together these used 25 vCPU-minutes."]}}